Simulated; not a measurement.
{"formula": "Cs2La2CeS6", "space_group": "C2/m", "property": "phonon spectrum", "method": {"name": "harmonic phonons by finite displacements in r²SCAN+rVV10", "program": "The DFT code for the forces and phonopy 4.13 for the interpolation, with our own scripts for the force constants and sums", "known_error": "In our tests of r²SCAN on insulators without moments, the highest optical frequency at Γ, without any longitudinal shift, was typically 1.3% from the measured one (91 crystals) and the entropy at 298 K 1.2% (62), with nine in ten within about 6 and 4%, but one soft polar mode was 30% too low."}, "notes": ["The force constants are from frozen waves at 6 distinct wavevectors, on a superlattice that is at least 14 Å across.", "The LO–TO splitting is from Born charges and ε∞ found by perturbation theory with r²SCAN.", "The optical frequencies at Γ are without the shift of the longitudinal modes.", "The sums over the modes are given whether or not the crystal survives to each temperature, and leave out anharmonicity and thermal expansion.", "An instability between the calculated wavevectors could be missed, as could a weak one to a uniform strain.", "The Debye temperature is that of a Debye spectrum with the same mean frequency, and can lie far from the usual one, which rests on the sound waves.", "The dispersion's lines are in the reciprocal axes of the conventional cell, and run from Γ up to the wave that doubles the primitive cell. A point with * is interpolated, which is least sure for the lowest branches, and can make a real mode imaginary. At ζ = 0 the longitudinal modes have their shift for that direction.", "Wavevectors q are in the reciprocal axes of the conventional cell. After ≡ comes the shortest equivalent one.", "The remaining notes are on the crystal's structure and ground state.", "r²SCAN leaves the 4f electron of trivalent Ce at the Fermi level, which can make an insulator a metal. A partly filled 4f shell has several states in r²SCAN, and a calculation can end in one that is up to 0.1 eV per atom above the lowest.", "The gap in r²SCAN+rVV10 is typically 20 to 30% too narrow, by our tests."], "caution": "The crystal's structure or ground state is in some doubt; see the notes after the results.", "values": {"has_imaginary_modes": false, "highest_frequency_cm-1": 292, "optical_frequencies_at_gamma_cm-1": [50, 50, 53, 54, 62, 69, 77, 91, 125, 125, 135, 138, 179, 180, 183, 186, 189, 189, 194, 196, 196, 197, 210, 211, 224, 226, 242, 242, 243, 273], "highest_longitudinal_frequency_at_gamma_cm-1": 292, "frequencies_at_zone_boundary_cm-1": {"q = (0, 0, 1/2)": [29, 29, 41, 42, 52, 56, 58, 62, 69, 78, 84, 125, 125, 135, 139, 179, 181, 183, 187, 189, 189, 191, 196, 196, 199, 212, 212, 222, 226, 242, 245, 274, 276], "q = (1, 0, 0) ≡ (0, 1, 0)": [30, 44, 46, 48, 52, 54, 72, 77, 78, 82, 85, 86, 108, 118, 142, 176, 181, 182, 189, 190, 193, 194, 196, 205, 205, 218, 223, 227, 227, 233, 258, 278, 284], "q = (1/2, 1/2, 0)": [31, 42, 45, 53, 58, 59, 71, 74, 77, 80, 84, 87, 112, 113, 145, 179, 183, 184, 185, 188, 191, 191, 199, 204, 205, 218, 223, 228, 232, 233, 257, 275, 283], "q = (1/2, 1/2, 1/2)": [33, 39, 40, 47, 62, 65, 70, 76, 77, 78, 78, 87, 113, 114, 146, 179, 182, 183, 185, 188, 191, 191, 197, 205, 206, 216, 222, 227, 229, 238, 256, 274, 280], "q = (1, 0, 1/2) ≡ (0, 1, 1/2)": [37, 37, 40, 59, 62, 68, 69, 69, 75, 78, 79, 86, 109, 119, 142, 176, 181, 182, 189, 189, 192, 192, 197, 203, 208, 218, 219, 227, 237, 240, 256, 265, 281]}, "dispersion_cm-1": {"(ζ, 0, 0)": {"ζ = 0": [0, 0, 0, 50, 50, 53, 54, 62, 69, 77, 92, 125, 125, 138, 138, 179, 180, 186, 189, 189, 194, 195, 196, 197, 210, 211, 221, 224, 241, 242, 243, 273, 290], "ζ = 1/2*": [37, 44, 45, 48, 56, 57, 66, 72, 77, 84, 85, 87, 106, 132, 137, 175, 181, 185, 187, 189, 190, 192, 196, 205, 213, 214, 219, 225, 227, 237, 259, 275, 284], "ζ = 1": [30, 44, 46, 48, 52, 54, 72, 77, 78, 82, 85, 86, 108, 118, 142, 176, 181, 182, 189, 190, 193, 194, 196, 205, 205, 218, 223, 227, 227, 233, 258, 278, 284]}, "(0, ζ, 0)": {"ζ = 0": [0, 0, 0, 50, 51, 53, 54, 62, 69, 77, 91, 125, 125, 135, 140, 180, 183, 186, 189, 189, 193, 196, 196, 197, 210, 211, 219, 226, 242, 242, 243, 273, 292], "ζ = 1/2*": [21, 30, 40, 50, 53, 54, 62, 69, 70, 77, 89, 104, 109, 138, 140, 178, 181, 185, 187, 192, 192, 195, 196, 203, 209, 213, 219, 227, 237, 237, 250, 274, 290], "ζ = 1": [30, 44, 46, 48, 52, 54, 72, 77, 78, 82, 85, 86, 108, 118, 142, 176, 181, 182, 189, 190, 193, 194, 196, 205, 205, 218, 223, 227, 227, 233, 258, 278, 284]}, "(0, 0, ζ)": {"ζ = 0": [0, 0, 0, 50, 50, 53, 54, 62, 69, 77, 106, 125, 125, 135, 138, 179, 180, 183, 186, 189, 189, 194, 196, 197, 197, 210, 211, 224, 227, 242, 243, 273, 277], "ζ = 1/4*": [18, 18, 35, 47, 47, 53, 55, 62, 69, 77, 98, 125, 125, 135, 139, 179, 181, 183, 187, 189, 189, 192, 196, 197, 198, 211, 212, 223, 226, 243, 244, 273, 277], "ζ = 1/2": [29, 29, 41, 42, 52, 56, 58, 62, 69, 78, 84, 125, 125, 135, 139, 179, 181, 183, 187, 189, 189, 191, 196, 196, 199, 212, 212, 222, 226, 242, 245, 274, 276]}}, "density_of_states": {"bin_width_cm-1": 20, "percent_of_modes": [0, 6, 11, 13, 6, 3, 4, 2, 3, 22, 10, 9, 4, 4, 2]}, "mean_frequency_cm-1": 151, "mean_frequency_by_element_cm-1": {"Cs": 57, "La": 110, "Ce": 130, "S": 199}, "debye_temperature_of_the_mean_frequency_K": 289, "widest_gap_cm-1": 28, "branch_groups": [{"branches": 15, "range_cm-1": [0, 146], "kinetic_energy_percent": {"Cs": 40, "La": 32, "Ce": 14, "S": 14}}, {"branches": 18, "range_cm-1": [174, 292], "kinetic_energy_percent": {"S": 88}}], "zero_point_energy_meV_per_atom": 28.0, "vibrational_free_energy_meV_per_atom": {"50 K": 27, "100 K": 21, "200 K": -2, "298 K": -36, "600 K": -184, "1000 K": -440}, "vibrational_entropy_J_per_K_mol_atoms": {"50 K": 6.1, "100 K": 15.0, "200 K": 28.8, "298 K": 38.0, "600 K": 54.9, "1000 K": 67.5}, "isochoric_heat_capacity_J_per_K_mol_atoms": {"50 K": 9.0, "100 K": 16.8, "200 K": 22.2, "298 K": 23.6, "600 K": 24.6, "1000 K": 24.8}, "isochoric_specific_heat_at_298_K_J_per_g_K": 0.297, "mean_on_site_force_constant_N_per_m": {"Cs": 29, "La": 128, "Ce": 181, "S": 80}, "rms_displacement_along_one_axis_at_298_K_Å": {"Cs": 0.155, "La": 0.106, "Ce": 0.097, "S": 0.113}, "rms_displacement_along_one_axis_at_0_K_Å": {"Cs": 0.05, "La": 0.039, "Ce": 0.036, "S": 0.056}, "rms_displacement_by_axis_at_298_K_Å": {"Cs": {"a": 0.168, "b": 0.17, "c": 0.126}, "La": {"a": 0.091, "b": 0.09, "c": 0.129}, "Ce": {"a": 0.088, "b": 0.084, "c": 0.112}, "S": {"a": 0.11, "b": 0.109, "c": 0.117}}}, "structure": {"cell": {"a": 7.332, "b": 12.617, "c": 8.477, "beta": 106.99}, "sites": [["Cs", "4g", 0, 0.17, 0], ["La", "4h", 0, 0.3342, 0.5], ["Ce", "2c", 0, 0, 0.5], ["S", "4i", 0.253, 0, 0.3188], ["S", "8j", 0.2195, 0.1602, 0.6809]], "relaxed_in": "r²SCAN+rVV10", "starting_structure": "a calculated one from the Alexandria database"}, "ground_state": {"method": "r²SCAN+rVV10", "program": "dft", "energy_above_hull_meV_per_atom": 42, "magnetic_order": "none"}, "notes_on_the_results": {"notes": ["The zone's boundary is listed only where a wave doubles the cell. The softest mode there has 50% of its kinetic energy on La, 28% on S and 21% on Ce, and moves the atoms mostly along b.", "The remaining notes are on the crystal's structure and ground state.", "Its Ce comes out tetravalent, with no moment, which is doubtful in a compound without N, O, F or Cl: in our tests Ce was trivalent in all 30 such compounds that had a gap and a measured structure, though most of their formulas ask for that. So the real crystal, if it exists, may have moments on Ce, and then a narrower gap or none, whatever the method's usual error."]}, "run_times": {"this_property": ["r²SCAN+rVV10 single point, 90 runs: from 5 s (11 atoms, 96 k-points) to 75 s (22 atoms, 48 k-points) on 16 vCPUs, summing to 46 min.", "r²SCAN DFPT permittivity and Born charges with their ground state (11 atoms, 63 k-points, 128-point k-mesh for the field's response in a reduced basis, 256-point k-mesh for the sum of the electric susceptibility): 4.7 min on 16 vCPUs (Intel Xeon).", "phonopy, phonon spectrum and thermal properties from given force constants (11 atoms): 2 s on 4 vCPUs (AMD EPYC).", "phonopy, phonon density of states from given force constants (11 atoms): 2 s on 4 vCPUs (AMD EPYC).", "phonopy, phonon dispersion from given force constants (11 atoms): 1 s on 4 vCPUs (AMD EPYC).", "Together these used 14 vCPU-hours."]}}